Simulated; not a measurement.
{"formula": "MgAg6Zn", "space_group": "P4/mmm", "property": "orbital make-up of the electronic states", "method": {"name": "r²SCAN, with Löwdin's projections of the states", "program": "our DFT code", "known_error": "In our tests on 61 crystals, our DFT code and VASP agreed within 0.05 eV on a centre and 1 point on a share nine times in ten, but another choice of orbitals often changes a share by 10 to 60% of itself, and typically moves a centre by 0.1 eV, or by 0.3 for an early metal's d and 0.7 for a metal's p."}, "notes": ["Our DFT code projects the states on free atoms' orbitals, made orthogonal by Löwdin's method, and our own script averages over energy, so counts and shares are approximate.", "A shell's centre is the mean energy of the middle 80% of its filled states, over all its element's atoms, and its marks are the means around their 10% and 90% points. Its count includes its share of the bonds, so a formally empty shell has one too.", "In our tests against measurement (in arXiv:1505.05245 and arXiv:2007.11150), r²SCAN put the d states of Zn and Cd 1.6 to 3.2 eV too high.", "Energies are from the Fermi level, and states are counted down to −12 eV, or −17 for Zn 3d. A shell may have gaps between its marks, so its centre is a mean and needn't be a level. Weight in a distant band can pull a mark far out, and the centre too.", "Densities of states are of both spins, and are converged to about 5%, except beside narrow peaks and in dips. Those at the Fermi level are averaged over about 0.1 eV, so beside a steep edge they take in its tail."], "caution": "Some of these results are doubtful; see the notes after them.", "structure": {"cell": {"a": 5.778, "c": 4.064}, "sites": [["Mg", "1a", 0, 0, 0], ["Ag", "2f", 0, 0.5, 0], ["Ag", "4k", 0.2535, 0.2535, 0.5], ["Zn", "1c", 0.5, 0.5, 0]], "relaxed_in": "r²SCAN", "starting_structure": "a calculated one from the Alexandria database"}, "values": {"filled_shells": {"Ag 4d": {"electrons_per_atom": 9.9, "centre_eV": -5.09, "lower_mark_eV": -6.3, "upper_mark_eV": -3.8}, "Zn 3d": {"electrons_per_atom": 10.0, "centre_eV": -7.68, "lower_mark_eV": -7.8, "upper_mark_eV": -7.0}}, "states_at_the_fermi_level_per_eV_per_atom": 0.28, "mean_states_per_eV_per_atom_in_ranges_from_the_fermi_level": {"−1.5 to 0 eV": 0.26, "−0.3 to 0 eV": 0.29, "0 to 0.3 eV": 0.28, "0 to 1.5 eV": 0.26}, "shares_at_the_fermi_level_percent": {"Ag 4d": 11, "the rest": 89}, "states_at_the_fermi_level_per_eV_per_atom_of_its_element": {"Ag 4d": 0.04, "Zn 3d": 0.004}}, "ground_state": {"method": "r²SCAN", "program": "our DFT code", "energy_above_hull_meV_per_atom": 12, "magnetic_order": "none"}, "notes_on_the_results": {"notes": ["Within 1.5 eV of the Fermi level the density of states, per eV and atom and averaged over about 0.1 eV, is highest (0.31) at −0.65 eV. Within 1.5 eV of the Fermi level it is lowest (0.17) at −1.30 eV.", "The rest of the states lies in shells that aren't named, such as most elements' outer s, or in no orbital, as between the atoms. At the Fermi level it is so large that the named shells are a poor description. Most metals' empty p shells aren't projected on, so their neighbours' counts and shares take in part of that weight."]}, "run_times": {"this_property": ["Our DFT code, r²SCAN single point with density of states (8 atoms, 324 k-points, 2,304-point k-mesh for the density of states): 15 s on 16 vCPUs (AMD EPYC)."]}}